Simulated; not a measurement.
{"formula": "PdP2O6", "space_group": "Pmna", "property": "infrared spectrum", "method": {"name": "r²SCAN, from the harmonic vibrations at Γ and the Born charges", "program": "dft", "known_error": "In our tests of r²SCAN on 200 measured infrared and Raman lines of 41 crystals, half of the frequencies were within 1.6% and nine in ten within 7%, soft ones worst, but no intensity was compared with a measurement."}, "notes": ["By symmetry, the optical modes are 5Ag + 7B1g + 6B2g + 6B3g, seen in Raman spectra alone; 8B1u + 7B2u + 6B3u, seen in infrared spectra alone; and 6Au, seen in neither.", "The lines are at their harmonic, transverse frequencies. Stability away from Γ wasn't calculated. Intensities are areas, averaged over directions and for a mole of the formula as it's written. A relative one has the largest as 100, and is null where symmetry forbids the line. Brackets give the direction of the field that is absorbed. Only the main shares of the kinetic energy are given. A line with no motion named may still stretch bonds.", "The remaining notes are on the crystal's structure and ground state.", "In our tests on compounds of Rh, Ir, Pd, Pt or Au with oxygen or a halogen, the gap in r²SCAN was typically 30 to 50% narrower than HSE06's, which may itself be too wide."], "values": {"infrared_active_lines": 21, "strongest_line_cm-1": 1020, "its_intensity_km_per_mol": 2631, "total_intensity_km_per_mol": 7475, "highest_polar_longitudinal_frequency_cm-1": 1293, "lines": [{"frequency_cm-1": 44, "symmetry": "B1g", "relative_intensity": null, "raman_active": true, "kinetic_energy": "O 61%, P 39%"}, {"frequency_cm-1": 63, "symmetry": "B1g", "relative_intensity": null, "raman_active": true, "kinetic_energy": "O 85%, P 15%"}, {"frequency_cm-1": 75, "symmetry": "B1u (∥ c)", "relative_intensity": 0, "raman_active": false, "kinetic_energy": "Pd 48%, O 40%"}, {"frequency_cm-1": 79, "symmetry": "B2g", "relative_intensity": null, "raman_active": true, "kinetic_energy": "O 77%, P 23%"}, {"frequency_cm-1": 107, "symmetry": "B2u (∥ b)", "relative_intensity": 0, "raman_active": false, "kinetic_energy": "Pd 87%"}, {"frequency_cm-1": 141, "symmetry": "B1u (∥ c)", "relative_intensity": 0, "raman_active": false, "kinetic_energy": "Pd 46%, O 39%, P 15%"}, {"frequency_cm-1": 153, "symmetry": "Au", "relative_intensity": null, "raman_active": false, "kinetic_energy": "Pd 74%, O 22%"}, {"frequency_cm-1": 194, "symmetry": "B3g", "relative_intensity": null, "raman_active": true, "kinetic_energy": "O 60%, P 40%"}, {"frequency_cm-1": 236, "symmetry": "B1u (∥ c)", "relative_intensity": 0, "raman_active": false, "kinetic_energy": "O 68%, Pd 26%"}, {"frequency_cm-1": 239, "symmetry": "B2u (∥ b)", "relative_intensity": 0, "raman_active": false, "kinetic_energy": "O 59%, Pd 33%"}, {"frequency_cm-1": 239, "symmetry": "B2g", "relative_intensity": null, "raman_active": true, "kinetic_energy": "O 78%, P 22%"}, {"frequency_cm-1": 255, "symmetry": "B1g", "relative_intensity": null, "raman_active": true, "kinetic_energy": "O 96%"}, {"frequency_cm-1": 272, "symmetry": "B3u (∥ a)", "relative_intensity": 1, "raman_active": false, "kinetic_energy": "Pd 44%, O 43%"}, {"frequency_cm-1": 277, "symmetry": "B2u (∥ b)", "relative_intensity": 0, "raman_active": false, "kinetic_energy": "O 67%, Pd 20%"}, {"frequency_cm-1": 303, "symmetry": "B1u (∥ c)", "relative_intensity": 0, "raman_active": false, "kinetic_energy": "O 61%, Pd 28%"}, {"frequency_cm-1": 339, "symmetry": "Au", "relative_intensity": null, "raman_active": false, "kinetic_energy": "O 99%"}, {"frequency_cm-1": 339, "symmetry": "B2g", "relative_intensity": null, "raman_active": true, "kinetic_energy": "O 82%, P 18%"}, {"frequency_cm-1": 341, "symmetry": "Ag", "relative_intensity": null, "raman_active": true, "kinetic_energy": "O 98%"}, {"frequency_cm-1": 364, "symmetry": "B3u (∥ a)", "relative_intensity": 0, "raman_active": false, "kinetic_energy": "O 92%"}, {"frequency_cm-1": 367, "symmetry": "B3g", "relative_intensity": null, "raman_active": true, "kinetic_energy": "O 96%"}, {"frequency_cm-1": 389, "symmetry": "B2u (∥ b)", "relative_intensity": 4, "raman_active": false, "kinetic_energy": "O 67%, P 20%"}, {"frequency_cm-1": 407, "symmetry": "Ag", "relative_intensity": null, "raman_active": true, "kinetic_energy": "O 82%, P 18%"}, {"frequency_cm-1": 419, "symmetry": "B1g", "relative_intensity": null, "raman_active": true, "kinetic_energy": "P 62%, O 38%"}, {"frequency_cm-1": 432, "symmetry": "B1u (∥ c)", "relative_intensity": 7, "raman_active": false, "kinetic_energy": "P 57%, O 42%"}, {"frequency_cm-1": 447, "symmetry": "Au", "relative_intensity": null, "raman_active": false, "kinetic_energy": "O 61%, P 20%, Pd 19%"}, {"frequency_cm-1": 481, "symmetry": "B3u (∥ a)", "relative_intensity": 20, "raman_active": false, "kinetic_energy": "O 80%, P 17%"}, {"frequency_cm-1": 490, "symmetry": "B3g", "relative_intensity": null, "raman_active": true, "kinetic_energy": "O 98%"}, {"frequency_cm-1": 532, "symmetry": "Ag", "relative_intensity": null, "raman_active": true, "kinetic_energy": "O 86%"}, {"frequency_cm-1": 553, "symmetry": "Au", "relative_intensity": null, "raman_active": false, "kinetic_energy": "O 85%"}, {"frequency_cm-1": 554, "symmetry": "B1g", "relative_intensity": null, "raman_active": true, "kinetic_energy": "O 75%, P 25%"}, {"frequency_cm-1": 556, "symmetry": "B3g", "relative_intensity": null, "raman_active": true, "kinetic_energy": "O 82%, P 18%"}, {"frequency_cm-1": 560, "symmetry": "B3u (∥ a)", "relative_intensity": 0, "raman_active": false, "kinetic_energy": "O 80%"}, {"frequency_cm-1": 590, "symmetry": "B1u (∥ c)", "relative_intensity": 17, "raman_active": false, "kinetic_energy": "O 70%, P 20%"}, {"frequency_cm-1": 633, "symmetry": "B2g", "relative_intensity": null, "raman_active": true, "kinetic_energy": "O 72%, P 28%"}, {"frequency_cm-1": 659, "symmetry": "B2u (∥ b)", "relative_intensity": 0, "raman_active": false, "kinetic_energy": "O 70%, P 23%"}, {"frequency_cm-1": 671, "symmetry": "Au", "relative_intensity": null, "raman_active": false, "kinetic_energy": "O 63%, P 35%"}, {"frequency_cm-1": 672, "symmetry": "Ag", "relative_intensity": null, "raman_active": true, "kinetic_energy": "O 63%, P 37%"}, {"frequency_cm-1": 811, "symmetry": "B2g", "relative_intensity": null, "raman_active": true, "kinetic_energy": "P 66%, O 34%", "motion": "stretches P–O"}, {"frequency_cm-1": 812, "symmetry": "B2u (∥ b)", "relative_intensity": 8, "raman_active": false, "kinetic_energy": "P 66%, O 34%", "motion": "stretches P–O"}, {"frequency_cm-1": 914, "symmetry": "B1g", "relative_intensity": null, "raman_active": true, "kinetic_energy": "O 86%", "motion": "stretches P–O"}, {"frequency_cm-1": 914, "symmetry": "B1u (∥ c)", "relative_intensity": 39, "raman_active": false, "kinetic_energy": "O 86%", "motion": "stretches P–O"}, {"frequency_cm-1": 1020, "symmetry": "B3u (∥ a)", "relative_intensity": 100, "raman_active": false, "kinetic_energy": "O 69%, P 31%", "motion": "stretches P–O"}, {"frequency_cm-1": 1038, "symmetry": "B3u (∥ a)", "relative_intensity": 4, "raman_active": false, "kinetic_energy": "O 99%", "motion": "stretches P–O"}, {"frequency_cm-1": 1040, "symmetry": "B3g", "relative_intensity": null, "raman_active": true, "kinetic_energy": "O 100%", "motion": "stretches P–O"}, {"frequency_cm-1": 1145, "symmetry": "Au", "relative_intensity": null, "raman_active": false, "kinetic_energy": "O 70%, P 29%", "motion": "stretches P–O"}, {"frequency_cm-1": 1149, "symmetry": "Ag", "relative_intensity": null, "raman_active": true, "kinetic_energy": "O 71%, P 29%", "motion": "stretches P–O"}, {"frequency_cm-1": 1171, "symmetry": "B1u (∥ c)", "relative_intensity": 4, "raman_active": false, "kinetic_energy": "O 58%, P 42%", "motion": "stretches P–O"}, {"frequency_cm-1": 1181, "symmetry": "B2u (∥ b)", "relative_intensity": 78, "raman_active": false, "kinetic_energy": "O 56%, P 44%", "motion": "stretches P–O"}, {"frequency_cm-1": 1184, "symmetry": "B3g", "relative_intensity": null, "raman_active": true, "kinetic_energy": "O 64%, P 36%", "motion": "stretches P–O"}, {"frequency_cm-1": 1190, "symmetry": "B1g", "relative_intensity": null, "raman_active": true, "kinetic_energy": "O 59%, P 41%", "motion": "stretches P–O"}, {"frequency_cm-1": 1200, "symmetry": "B2g", "relative_intensity": null, "raman_active": true, "kinetic_energy": "O 57%, P 43%", "motion": "stretches P–O"}]}, "structure": {"cell": {"a": 12.493, "b": 4.583, "c": 4.271}, "sites": [["Pd", "2a", 0, 0, 0], ["P", "4f", 0.1722, 0.5, 0], ["O", "4g", 0.25, 0.3523, 0.25], ["O", "8i", 0.1135, 0.2642, 0.8287]], "relaxed_in": "r²SCAN", "starting_structure": "a measured one from the Crystallography Open Database"}, "ground_state": {"method": "r²SCAN", "program": "dft", "energy_above_hull_meV_per_atom": 0, "magnetic_order": "none"}, "notes_on_the_results": {"notes": ["The Born charges, as means over directions and each element's atoms, are 1.83 for Pd, 4.00 for P and −1.64 for O."]}, "run_times": {"this_property": ["r²SCAN DFPT Γ-point phonons, permittivity and Born charges with their ground state (18 atoms, 72 k-points, 72-point k-mesh for the density and further k-points of its own for the field's response): 45 s on 16 vCPUs (AMD EPYC)."]}}